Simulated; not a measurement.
{"formula": "SrB2H6", "space_group": "R3m", "property": "one free layer's structure and bands, and the energy to peel it off the crystal", "method": {"name": "r²SCAN+rVV10, with HSE06 for the gap that is marked so", "program": "dft", "known_error": "In our tests its exfoliation energies lay within the wide scatter of measurements for three crystals and 35% under the one measurement for a fourth, the gaps of 11 monolayers were on average a fifth narrower than tunnelling spectra give on a substrate (which itself narrows them), and the ionisation energies of three dichalcogenides were within 0.15 eV of the usual values on a substrate, so that with the narrow gaps their affinities came out 0.4 to 0.6 eV too large, while wide-gap BN's ionisation energy was 1.5 eV too small. Those tests were all without HSE06."}, "notes": ["The layer's values leave out spin–orbit coupling.", "The shortest contact between the crystal's layers is H–H.", "The layer was relaxed with about 14 Å of vacuum between its images, keeping its symmetry, and wasn't tested for distortions or unstable vibrations. Its cell is converged to about 0.3% by its stress, with any steps made between relaxations in fixed cells.", "The space group and the ground state are the bulk crystal's, as are the sizes of the errors in the later notes, though their warnings about the method hold for the layer too.", "The remaining notes are on the crystal's structure and ground state.", "The gap in r²SCAN+rVV10 is typically 20 to 30% too narrow, by our tests."], "caution": "Some of these results are doubtful; see the notes after them.", "values": {"exfoliation_energy_meV_per_Å2": 12.0, "exfoliation_energy_meV_per_atom": 24, "layer_band_gap_eV": 5.15, "layer_gap_is_direct": true, "layer_valence_top_at": "K", "layer_conduction_bottom_at": "K", "layer_band_gap_hse06_eV": 5.96, "layer_ionisation_energy_eV": 6.84, "layer_electron_affinity_eV": 1.68, "layer_magnetic_order": "none", "layer_thickness_between_outermost_nuclei_Å": 2.79, "layer_strain_when_freed_percent": -0.2, "layer_spacing_in_the_crystal_Å": 5.12, "shortest_contact_between_layers_Å": 2.7}, "structure": {"free_layer": {"layer_group_in_its_standard_setting": "p-6m2", "cell": {"a": 4.534, "b": 4.534, "gamma": 120.0}, "columns": ["element", "x", "y", "height_Å"], "atoms": [["Sr", 0.6667, 0.3333, 0.0], ["B", 0.0, 0.0, -0.91], ["B", 0.0, 0.0, 0.91], ["H", 0.144, 0.288, -1.394], ["H", 0.144, 0.856, -1.394], ["H", 0.712, 0.856, -1.394], ["H", 0.144, 0.288, 1.394], ["H", 0.144, 0.856, 1.394], ["H", 0.712, 0.856, 1.394]], "relaxed_in": "r²SCAN+rVV10"}, "bulk_crystal": {"cell": {"a": 4.542, "c": 15.353}, "sites": [["Sr", "3a", 0, 0, 0], ["B", "3a", 0, 0, 0.2723], ["B", "3a", 0, 0, 0.3905], ["H", "9b", 0.1439, 0.8561, 0.241], ["H", "9b", 0.1437, 0.8563, 0.4222]], "relaxed_in": "r²SCAN+rVV10", "starting_structure": "a calculated one from the Open Quantum Materials Database"}}, "ground_state": {"method": "r²SCAN+rVV10", "program": "dft", "energy_above_hull_meV_per_atom": 27, "magnetic_order": "none"}, "notes_on_the_results": {"notes": ["Where the edges lie is less sure than the gap, since other valleys may come close.", "In HSE06, by the DFT code, at the same positions and without spin–orbit coupling, the layer's gap is 5.96 eV, direct or nearly so. The crystal's gap in HSE06 is 5.63 eV."]}, "run_times": {"this_property": ["r²SCAN+rVV10 single point, 4 runs (9 atoms): from 8 s (25 k-points, cell with vacuum) to 13 s (150 k-points) on 4 vCPUs (Intel Xeon), summing to 40 s.", "r²SCAN+rVV10 relaxation in a fixed cell, 3 runs (9 atoms, 25 k-points, cell with vacuum, 4 steps): 11 s each on 4 vCPUs (Intel Xeon), summing to 33 s.", "r²SCAN+rVV10 single point with band energies, 2 runs (9 atoms, 25 k-points, cell with vacuum): 11 s (bands at 7 k-points) and 24 s (bands at 45 k-points) on 4 vCPUs (Intel Xeon).", "HSE06 single point with band energies, 2 runs (9 atoms): 7 s (4×4×4 k-mesh, bands at 3 k-points) and 10 s (32 k-points, bands at 2 k-points, cell with vacuum) on 16 vCPUs.", "Together these used 12 vCPU-minutes."]}}